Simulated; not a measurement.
{"formula": "Zr6NbRh2", "space_group": "C2/m", "property": "electric field gradients and quadrupole couplings", "method": {"name": "r²SCAN", "program": "dft", "known_error": "In our tests on 74 crystals, 83 quadrupole couplings of various elements lay typically 10% from the measured ones, and within 25% four times in five, though small ones can be far off."}, "notes": ["The gradients are for atoms at rest. Vzz is the tensor's principal value of largest size. A coupling is the size of eQVzz/h, for the isotope's tabulated quadrupole moment Q (Stone, IAEA, INDC(NDS)-0833, 2021). A site's number counts its element's sites in the structure's order."], "caution": "Some of these results are doubtful; see the notes after them.", "values": {"sites": {"Zr1": {"Vzz_1e21_V_per_m2": -6.12, "asymmetry": 0.43, "isotope": "91Zr", "quadrupole_coupling_size_MHz": 26.0, "highest_NQR_line_MHz": 7.55}, "Zr2": {"Vzz_1e21_V_per_m2": -7.7, "asymmetry": 0.3, "isotope": "91Zr", "quadrupole_coupling_size_MHz": 32.8, "highest_NQR_line_MHz": 9.66}, "Zr3": {"Vzz_1e21_V_per_m2": -2.29, "asymmetry": 0.68, "isotope": "91Zr", "quadrupole_coupling_size_MHz": 9.75, "highest_NQR_line_MHz": 2.72}, "Nb": {"Vzz_1e21_V_per_m2": 6.91, "asymmetry": 0.05, "Vzz_axis": "at 54° to its shortest bond (to Zr)", "isotope": "93Nb", "quadrupole_coupling_size_MHz": 53.4, "highest_NQR_line_MHz": 8.91}, "Rh": {"Vzz_1e21_V_per_m2": -5.05, "asymmetry": 0.07}}}, "structure": {"cell": {"a": 10.553, "b": 4.716, "c": 8.782, "beta": 124.63}, "sites": [["Zr", "4i", 0.0315, 0, 0.353], ["Zr", "4i", 0.3285, 0, 0.1342], ["Zr", "4i", 0.3352, 0, 0.7794], ["Nb", "2a", 0, 0, 0], ["Rh", "4i", 0.3249, 0, 0.4419]], "relaxed_in": "r²SCAN", "starting_structure": "a calculated one from the Alexandria database"}, "ground_state": {"method": "r²SCAN", "program": "dft", "energy_above_hull_meV_per_atom": 82, "magnetic_order": "none"}, "notes_on_the_results": {"notes": ["By Löwdin's projections, Nb's d orbitals hold 4.55 electrons, and dxy + dx²−y² − (dxz + dyz)/2 − dz² is −0.05, with z along the axis of Vzz. These counts move charge from anions to cations, so they compare only between sites with like neighbours, and to about 0.03 electron. A positive imbalance makes Vzz more positive, but uneven p orbitals, which aren't counted, often outweigh it.", "At Zr1, Zr2, Zr3 and Rh, a coarser mesh of k-points may change the gradient by up to a quarter, or by 0.04 × 10²¹ V/m² where it is small."]}, "run_times": {"this_property": ["r²SCAN single point with electric field gradients, 2 runs (9 atoms): 16 s (1,080 k-points) and 40 s (2,592 k-points) on 16 vCPUs (AMD EPYC).", "r²SCAN single point (9 atoms, 576 k-points): 16 s on 16 vCPUs (AMD EPYC).", "Together these used 19 vCPU-minutes."]}}